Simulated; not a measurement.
{"formula": "Sr3B2N4", "space_group": "Immm", "property": "band gap", "method": {"name": "HSE06, without phonons or spin–orbit coupling, but for the values that name the coupling", "program": "dft", "known_error": "In our tests on 150 semiconductors to which it gave 1 to 4 eV, HSE06 missed the measured gap by 0.3 eV on average, and was up to about 1 eV too narrow in ionic ones."}, "notes": ["HSE06's band edges were sought on its k-mesh, at points where the ground state's bands lie at or near their edges, and where its own levels pointed to a narrower gap. So a place that symmetry doesn't fix is usually taken from those bands, and is only rough.", "Coordinates of k are in the reciprocal axes of the conventional cell."], "caution": "The crystal's structure or ground state is in some doubt; see the notes after the results.", "structure": {"cell": {"a": 3.79, "b": 6.805, "c": 11.191}, "sites": [["Sr", "2a", 0, 0, 0], ["Sr", "4j", 0.5, 0, 0.2989], ["B", "4h", 0, 0.2206, 0.5], ["N", "8l", 0, 0.2477, 0.3815]], "relaxed_in": "r²SCAN", "starting_structure": "a calculated one from the Open Quantum Materials Database"}, "values": {"band_gap_eV": 2.5, "gap_type": "indirect", "valence_top_at": "near k = (0.22, 0, 1)", "conduction_bottom_at": "Γ", "least_direct_gap_eV": 2.77, "least_direct_gap_at": "Γ", "band_gap_with_spin_orbit_eV": 2.5}, "ground_state": {"method": "r²SCAN", "program": "dft", "energy_above_hull_meV_per_atom": 52, "band_gap_eV": 1.83, "magnetic_order": "none"}, "notes_on_the_results": {"notes": ["Spin–orbit coupling doesn't change the gap in r²SCAN on this structure, and so is taken not to change HSE06's.", "The remaining notes are on the crystal's structure and ground state.", "The crystal lies 52 meV per atom above another structure of this formula, one from OQMD in space group P2_12_12_1."]}, "run_times": {"this_property": ["HSE06 single point with band energies (9 atoms, 72 k-points, bands at 3 k-points): 11 s on 16 vCPUs (AMD EPYC).", "r²SCAN+SOC single point with band energies (9 atoms, 72 k-points, with a search for the band edges over many further k-points): 8 s on 16 vCPUs (AMD EPYC).", "Together these used 5.1 vCPU-minutes.", "Of these, the runs added for a study of the band edges with spin–orbit coupling (methods run: r²SCAN+SOC) used 2.1 vCPU-minutes.", "A calculation may also rest on runs that weren't added for it."]}}